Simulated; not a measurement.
{"formula": "Mg2Rh5AgB2", "space_group": "P4/mbm", "property": "Bader charges", "method": {"name": "r²SCAN, with Bader's analysis of the density", "program": "our DFT code", "known_error": "In our tests on over 100 crystals, our DFT code's and VASP's mean charges of an element differed by 0.01 e in the median, and by about 0.3 e at most, in perchlorates, where our DFT code's match a calculation with all the electrons."}, "notes": ["Sites are numbered by element in the order of the structure's list, and are given only where an element's atoms differ by 0.05 e or more.", "A Bader charge is not an oxidation state: in a salt it's usually smaller, and in an alloy it also counts how the atoms share the space.", "Our own script averages the atoms' charges, and gives any maximum of the density on a bond between two like atoms of a non-metal or metalloid to those atoms.", "Electrons between the atoms, as in an electride, count as an atom's unless the density has a maximum there."], "values": {"mean_charges_e": {"Mg": 1.63, "Rh": -0.64, "Ag": -0.15, "B": 0.06}, "charges_of_unlike_sites_e": {"Rh1": -0.6, "Rh2": -0.66}, "mean_basin_volumes_Å3": {"Mg": 5.6, "Rh": 18.5, "Ag": 15.5, "B": 7.1}}, "structure": {"cell": {"a": 9.547, "c": 2.921}, "sites": [["Mg", "4g", 0.1778, 0.6778, 0], ["Rh", "2c", 0, 0.5, 0.5], ["Rh", "8j", 0.0705, 0.2256, 0.5], ["Ag", "2a", 0, 0, 0], ["B", "4g", 0.3752, 0.8752, 0]], "relaxed_in": "r²SCAN", "starting_structure": "a calculated one from the Alexandria database"}, "ground_state": {"method": "r²SCAN", "program": "our DFT code", "energy_above_hull_meV_per_atom": 21, "magnetic_order": "none"}, "run_times": {"this_property": ["Our DFT code, r²SCAN single point with Bader charges (20 atoms, 324 k-points): 32 s on 16 vCPUs (Intel Xeon)."]}}